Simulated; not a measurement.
{"formula": "CoNi5", "space_group": "Cmmm", "property": "electric field gradients and quadrupole couplings", "method": {"name": "r²SCAN", "program": "our DFT code", "known_error": "In our tests on 74 crystals, none a known magnet or with a U, 83 quadrupole couplings lay typically 10% from the measured ones, but small ones can be far off, and in four salts with nearly degenerate d orbitals Fe's Mössbauer splittings were mostly 1.6 to 3 times too large."}, "notes": ["The gradients are for atoms at rest. Vzz is the tensor's principal value of largest size. A coupling is the size of eQVzz/h, for the isotope's tabulated quadrupole moment Q (Stone, IAEA, INDC(NDS)-0833, 2021). A site's number counts its element's sites in the structure's order.", "The gradients are those of the magnetic state, whose order, uneven filling of the orbitals or slight distortion can give a site a gradient or an asymmetry that the structure's symmetry forbids. Where it makes a site's atoms differ, the largest is given. An NQR line leaves out the hyperfine field of that order, which would split it.", "The remaining notes are on the crystal's structure and ground state.", "r²SCAN puts the magnetic metals Cr, Fe and Co too low in energy beside many of their compounds, so one that has been made can seem unstable, most of all where that element is among its competing phases.", "r²SCAN can give a metal moments that are too large, or that the real one lacks, and can choose the wrong order."], "caution": "Some of these results are doubtful; see the notes after them.", "structure": {"cell": {"a": 3.487, "b": 10.456, "c": 3.474}, "sites": [["Co", "2a", 0, 0, 0], ["Ni", "2c", 0.5, 0, 0.5], ["Ni", "4i", 0, 0.3353, 0], ["Ni", "4j", 0, 0.1668, 0.5]], "relaxed_in": "r²SCAN", "starting_structure": "a calculated one from the Alexandria database"}, "values": {"sites": {"Co": {"Vzz_1e21_V_per_m2": 2.52, "asymmetry": 0.42, "Vzz_axis": "along c", "isotope": "59Co", "quadrupole_coupling_size_MHz": 25.6, "highest_NQR_line_MHz": 5.39}, "Ni1": {"Vzz_1e21_V_per_m2": 0.23, "asymmetry": 0.68, "isotope": "61Ni", "quadrupole_coupling_size_MHz": 0.911, "highest_NQR_line_MHz": 0.489}, "Ni2": {"Vzz_1e21_V_per_m2": 1.63, "asymmetry": 0.1, "isotope": "61Ni", "quadrupole_coupling_size_MHz": 6.39, "highest_NQR_line_MHz": 3.2}, "Ni3": {"Vzz_1e21_V_per_m2": -1.04, "asymmetry": 0.7, "isotope": "61Ni", "quadrupole_coupling_size_MHz": 4.07, "highest_NQR_line_MHz": 2.2}}}, "ground_state": {"method": "r²SCAN", "program": "our DFT code", "energy_above_hull_meV_per_atom": 11, "magnetic_order": "ferromagnetic"}, "notes_on_the_results": {"notes": ["By Löwdin's projections, Co's d orbitals hold 7.73 electrons, and dxy + dx²−y² − (dxz + dyz)/2 − dz² is +0.08, with z along the axis of Vzz. These counts move charge from anions to cations, so they compare only between sites with like neighbours, and to about 0.03 electron. A positive imbalance makes Vzz more positive, but uneven p orbitals, which aren't counted, often outweigh it.", "The gradient at Ni1, Ni2 and Ni3 is less sure than the known error says. In our repeats of gradients over 0.3 × 10²¹ V/m² that passed our other checks, our DFT code's and VASP's sizes differed by over a quarter at 17 of 48 sites of Ni and 12 of 44 of Ir, against 4% of all others.", "At Ni1, Ni2 and Ni3, a coarser mesh of k-points may change the gradient by up to a quarter, or by 0.04 × 10²¹ V/m² where it is small."]}, "run_times": {"this_property": ["Our DFT code, r²SCAN single point with electric field gradients, 2 runs (6 atoms, spin-polarised): 67 s (2,808 k-points) and 2.2 min (6,144 k-points) on 16 vCPUs (AMD EPYC).", "Our DFT code, r²SCAN single point (6 atoms, 1,344 k-points, spin-polarised): 2.6 min on 4 vCPUs (AMD EPYC).", "Together these used 63 vCPU-minutes."]}}